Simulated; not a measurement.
{"formula": "La4Cu3Si", "space_group": "Pmm2", "property": "Bader charges", "method": {"name": "r²SCAN, with Bader's analysis of the density", "program": "our DFT code", "known_error": "In our tests on over 100 crystals, our DFT code's and VASP's mean charges of an element differed by 0.01 e in the median, and by about 0.3 e at most, in perchlorates, where our DFT code's match a calculation with all the electrons."}, "notes": ["Sites are numbered by element in the order of the structure's list, and are given only where an element's atoms differ by 0.05 e or more.", "A Bader charge is not an oxidation state: in a salt it's usually smaller, and in an alloy it also counts how the atoms share the space.", "Our own script averages the atoms' charges, and gives any maximum of the density on a bond between two like atoms of a non-metal or metalloid to those atoms.", "Electrons between the atoms, as in an electride, count as an atom's unless the density has a maximum there.", "The remaining notes are on the crystal's structure and ground state.", "r²SCAN can give a metal moments that are too large, or that the real one lacks, and can choose the wrong order."], "structure": {"cell": {"a": 4.207, "b": 4.273, "c": 11.337}, "sites": [["La", "1a", 0, 0, 0], ["La", "1b", 0, 0.5, 0.289], ["La", "1c", 0.5, 0, 0.5053], ["La", "1d", 0.5, 0.5, 0.7904], ["Cu", "1a", 0, 0, 0.7073], ["Cu", "1b", 0, 0.5, 0.5894], ["Cu", "1c", 0.5, 0, 0.1975], ["Si", "1d", 0.5, 0.5, 0.0812]], "relaxed_in": "r²SCAN", "starting_structure": "a calculated one from the Alexandria database"}, "values": {"mean_charges_e": {"La": 1.12, "Cu": -1.03, "Si": -1.4}, "charges_of_unlike_sites_e": {"La1": 1.21, "La2": 1.14, "La3": 1.04, "La4": 1.1, "Cu1": -1.05, "Cu2": -1.07, "Cu3": -0.97}, "mean_basin_volumes_Å3": {"La": 26.9, "Cu": 23.1, "Si": 27.0}}, "ground_state": {"method": "r²SCAN", "program": "our DFT code", "energy_above_hull_meV_per_atom": 45, "magnetic_order": "antiferromagnetic"}, "run_times": {"this_property": ["Our DFT code, r²SCAN single point with Bader charges (16 atoms, 252 k-points, spin-polarised): 9.4 min on 16 vCPUs (AMD EPYC)."]}}